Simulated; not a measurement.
{"series": "on β-Si₃N₄(0001) with 6.0 NH₂ and 6.0 NH per nm²: SbL₃ binds at N–H and loses L as HL", "what_changes": "the ligand L", "about": "These values are gathered from the members' own records, and the series may have further members that aren't given here. A pair of members is compared in the methods that have both. The methods disagree on it if two put it in opposite orders, each by more than any stated margin, and it's otherwise too close to tell if one is within that margin. Signs are counted likewise. A percentage is null where the mean size is within the margin. Agreement between methods doesn't show that they're right.", "quantities": [{"quantity": "the barrier from the lowest earlier minimum on the surface to the saddle, in eV", "methods_and_checks": ["Plane-wave PAW DFT on slabs in the DFT code, with no zero-point terms. A learned potential proposed the structures, r²SCAN+rVV10 converged them, and any other method is a single point on those. This sort of step missed our check against measurements. Against 4 measured apparent activation energies, of silanes with silica's OH and of water with Al–CH₃, with zero-point terms added, r²SCAN+rVV10 was off by 0.27 eV on average (31% of their mean size), and too low in 2. On the same structures the error was 0.26 eV (30%) in HSE06-D3(BJ), 0.28 eV (33%) in rev-vdW-DF2, 0.48 eV (56%) in RPBE. Of 5 differences over 0.3 eV between those cases, r²SCAN+rVV10 had the right sign in 3, and was off by 0.45 eV (55%) on average. One reference was measured in supercritical CO₂, and one is our slope through two measured rates. No barrier of a metal precursor, or on a nitride, was checked. As a rough test of energies, one molecule's ligand exchanges in r²SCAN+rVV10 released this share of a whole cycle's measured heat, which includes the film's condensation: 72% for Al₂O₃. RPBE has no dispersion term, so can put a state that dispersion binds, as it does a large adsorbed molecule, far too high. The methods' agreement is therefore also counted without it. A value “on a cluster” is a hybrid's on the slab, corrected to the named method on a cluster that is cut from it, and so isn't independent of that hybrid's."], "members": [{"member": "Cl", "note": "The path rises with no saddle."}, {"member": "NMe₂", "note": "Its own record lists a doubt.", "r²SCAN+rVV10": 0.85, "CCSD(T) on a cluster": 1.02, "HSE06-D3(BJ)": 0.93, "rev-vdW-DF2": 0.79, "RPBE": 1.0, "ωB97M-V": 1.07}, {"member": "OEt", "r²SCAN+rVV10": 0.84, "CCSD(T) on a cluster": 0.96, "HSE06-D3(BJ)": 0.95, "rev-vdW-DF2": 0.84, "RPBE": 1.14, "ωB97M-V": 0.98}], "agreement": {"margin": 0.03, "all methods but CCSD(T) on a cluster and RPBE": {"on_each_member's_sign": {"agree": 2, "disagree": 0}, "on_each_pair's_order": {"agree": 0, "disagree": 1}}, "all methods": {"on_each_member's_sign": {"agree": 2, "disagree": 0}, "on_each_pair's_order": {"agree": 0, "disagree": 1}}, "HSE06-D3(BJ) against r²SCAN+rVV10": {"on_each_member's_sign": {"agree": 2, "disagree": 0}, "on_each_pair's_order": {"agree": 0, "disagree": 0, "too_close_to_tell": 1}, "mean_difference": 0.095, "mean_absolute_difference_as_percent_of_the_mean_size": 11.2, "mean_absolute_difference_in_changes_between_members_as_percent_of_their_mean_size": null}, "rev-vdW-DF2 against r²SCAN+rVV10": {"on_each_member's_sign": {"agree": 2, "disagree": 0}, "on_each_pair's_order": {"agree": 0, "disagree": 0, "too_close_to_tell": 1}, "mean_difference": -0.03, "mean_absolute_difference_as_percent_of_the_mean_size": 3.6, "mean_absolute_difference_in_changes_between_members_as_percent_of_their_mean_size": null}, "ωB97M-V against r²SCAN+rVV10": {"on_each_member's_sign": {"agree": 2, "disagree": 0}, "on_each_pair's_order": {"agree": 0, "disagree": 0, "too_close_to_tell": 1}, "mean_difference": 0.18, "mean_absolute_difference_as_percent_of_the_mean_size": 21.3, "mean_absolute_difference_in_changes_between_members_as_percent_of_their_mean_size": null}, "CCSD(T) on a cluster against r²SCAN+rVV10": {"on_each_member's_sign": {"agree": 2, "disagree": 0}, "on_each_pair's_order": {"agree": 0, "disagree": 0, "too_close_to_tell": 1}, "mean_difference": 0.145, "mean_absolute_difference_as_percent_of_the_mean_size": 17.2, "mean_absolute_difference_in_changes_between_members_as_percent_of_their_mean_size": null}, "RPBE against r²SCAN+rVV10": {"on_each_member's_sign": {"agree": 2, "disagree": 0}, "on_each_pair's_order": {"agree": 0, "disagree": 0, "too_close_to_tell": 1}, "mean_difference": 0.225, "mean_absolute_difference_as_percent_of_the_mean_size": 26.6, "mean_absolute_difference_in_changes_between_members_as_percent_of_their_mean_size": null}}}, {"quantity": "the largest rise on the whole way from the reactants to the products, any desorption included, in eV", "methods_and_checks": ["Plane-wave PAW DFT on slabs in the DFT code, with no zero-point terms. A learned potential proposed the structures, r²SCAN+rVV10 converged them, and any other method is a single point on those. This sort of step missed our check against measurements. Against 4 measured apparent activation energies, of silanes with silica's OH and of water with Al–CH₃, with zero-point terms added, r²SCAN+rVV10 was off by 0.27 eV on average (31% of their mean size), and too low in 2. On the same structures the error was 0.26 eV (30%) in HSE06-D3(BJ), 0.28 eV (33%) in rev-vdW-DF2, 0.48 eV (56%) in RPBE. Of 5 differences over 0.3 eV between those cases, r²SCAN+rVV10 had the right sign in 3, and was off by 0.45 eV (55%) on average. One reference was measured in supercritical CO₂, and one is our slope through two measured rates. No barrier of a metal precursor, or on a nitride, was checked. As a rough test of energies, one molecule's ligand exchanges in r²SCAN+rVV10 released this share of a whole cycle's measured heat, which includes the film's condensation: 72% for Al₂O₃. RPBE has no dispersion term, so can put a state that dispersion binds, as it does a large adsorbed molecule, far too high. The methods' agreement is therefore also counted without it. A value “on a cluster” is a hybrid's on the slab, corrected to the named method on a cluster that is cut from it, and so isn't independent of that hybrid's."], "members": [{"member": "Cl", "note": "No saddle was found. Its own record lists a doubt. Its path starts with one bond already parted, for which no saddle was located.", "r²SCAN+rVV10": 1.65, "CCSD(T) on a cluster": 1.5, "HSE06-D3(BJ)": 1.59, "rev-vdW-DF2": 1.6, "RPBE": 1.27, "ωB97M-V": 1.57}, {"member": "NMe₂", "note": "Its own record lists a doubt.", "r²SCAN+rVV10": 0.85, "CCSD(T) on a cluster": 1.02, "HSE06-D3(BJ)": 0.93, "rev-vdW-DF2": 0.79, "RPBE": 1.58, "ωB97M-V": 1.07}, {"member": "OEt", "r²SCAN+rVV10": 0.84, "CCSD(T) on a cluster": 0.96, "HSE06-D3(BJ)": 0.95, "rev-vdW-DF2": 0.84, "RPBE": 1.59, "ωB97M-V": 0.98}], "agreement": {"margin": 0.03, "all methods but CCSD(T) on a cluster and RPBE": {"on_each_member's_sign": {"agree": 3, "disagree": 0}, "on_each_pair's_order": {"agree": 2, "disagree": 1}}, "all methods": {"on_each_member's_sign": {"agree": 3, "disagree": 0}, "on_each_pair's_order": {"agree": 0, "disagree": 3}}, "HSE06-D3(BJ) against r²SCAN+rVV10": {"on_each_member's_sign": {"agree": 3, "disagree": 0}, "on_each_pair's_order": {"agree": 2, "disagree": 0, "too_close_to_tell": 1}, "mean_difference": 0.0433, "mean_absolute_difference_as_percent_of_the_mean_size": 7.5, "mean_absolute_difference_in_changes_between_members_as_percent_of_their_mean_size": 21.0}, "rev-vdW-DF2 against r²SCAN+rVV10": {"on_each_member's_sign": {"agree": 3, "disagree": 0}, "on_each_pair's_order": {"agree": 2, "disagree": 0, "too_close_to_tell": 1}, "mean_difference": -0.0367, "mean_absolute_difference_as_percent_of_the_mean_size": 3.3, "mean_absolute_difference_in_changes_between_members_as_percent_of_their_mean_size": 7.4}, "ωB97M-V against r²SCAN+rVV10": {"on_each_member's_sign": {"agree": 3, "disagree": 0}, "on_each_pair's_order": {"agree": 2, "disagree": 0, "too_close_to_tell": 1}, "mean_difference": 0.0933, "mean_absolute_difference_as_percent_of_the_mean_size": 13.2, "mean_absolute_difference_in_changes_between_members_as_percent_of_their_mean_size": 37.0}, "CCSD(T) on a cluster against r²SCAN+rVV10": {"on_each_member's_sign": {"agree": 3, "disagree": 0}, "on_each_pair's_order": {"agree": 2, "disagree": 0, "too_close_to_tell": 1}, "mean_difference": 0.0467, "mean_absolute_difference_as_percent_of_the_mean_size": 13.2, "mean_absolute_difference_in_changes_between_members_as_percent_of_their_mean_size": 39.5}, "RPBE against r²SCAN+rVV10": {"on_each_member's_sign": {"agree": 3, "disagree": 0}, "on_each_pair's_order": {"agree": 0, "disagree": 2, "too_close_to_tell": 1}, "mean_difference": 0.367, "mean_absolute_difference_as_percent_of_the_mean_size": 55.7, "mean_absolute_difference_in_changes_between_members_as_percent_of_their_mean_size": 139.5}}}, {"quantity": "the saddle's energy from the gas, in eV", "methods_and_checks": ["Plane-wave PAW DFT on slabs in the DFT code, with no zero-point terms. A learned potential proposed the structures, r²SCAN+rVV10 converged them, and any other method is a single point on those. This sort of step missed our check against measurements. Against 4 measured apparent activation energies, of silanes with silica's OH and of water with Al–CH₃, with zero-point terms added, r²SCAN+rVV10 was off by 0.27 eV on average (31% of their mean size), and too low in 2. On the same structures the error was 0.26 eV (30%) in HSE06-D3(BJ), 0.28 eV (33%) in rev-vdW-DF2, 0.48 eV (56%) in RPBE. Of 5 differences over 0.3 eV between those cases, r²SCAN+rVV10 had the right sign in 3, and was off by 0.45 eV (55%) on average. One reference was measured in supercritical CO₂, and one is our slope through two measured rates. No barrier of a metal precursor, or on a nitride, was checked. As a rough test of energies, one molecule's ligand exchanges in r²SCAN+rVV10 released this share of a whole cycle's measured heat, which includes the film's condensation: 72% for Al₂O₃. RPBE has no dispersion term, so can put a state that dispersion binds, as it does a large adsorbed molecule, far too high. The methods' agreement is therefore also counted without it. A value “on a cluster” is a hybrid's on the slab, corrected to the named method on a cluster that is cut from it, and so isn't independent of that hybrid's."], "members": [{"member": "Cl", "note": "The path rises with no saddle."}, {"member": "NMe₂", "note": "Its own record lists a doubt.", "r²SCAN+rVV10": 0.2, "CCSD(T) on a cluster": 0.3, "HSE06-D3(BJ)": 0.12, "rev-vdW-DF2": 0.25, "RPBE": 1.58, "ωB97M-V": 0.33}, {"member": "OEt", "r²SCAN+rVV10": -0.17, "CCSD(T) on a cluster": -0.09, "HSE06-D3(BJ)": -0.21, "rev-vdW-DF2": -0.01, "RPBE": 1.59, "ωB97M-V": -0.09}], "agreement": {"margin": 0.03, "all methods but CCSD(T) on a cluster and RPBE": {"on_each_member's_sign": {"agree": 1, "disagree": 0, "too_close_to_tell": 1}, "on_each_pair's_order": {"agree": 1, "disagree": 0}}, "all methods": {"on_each_member's_sign": {"agree": 1, "disagree": 1}, "on_each_pair's_order": {"agree": 0, "disagree": 0, "too_close_to_tell": 1}}, "HSE06-D3(BJ) against r²SCAN+rVV10": {"on_each_member's_sign": {"agree": 2, "disagree": 0}, "on_each_pair's_order": {"agree": 1, "disagree": 0}, "mean_difference": -0.06, "mean_absolute_difference_as_percent_of_the_mean_size": 32.4, "mean_absolute_difference_in_changes_between_members_as_percent_of_their_mean_size": 10.8}, "rev-vdW-DF2 against r²SCAN+rVV10": {"on_each_member's_sign": {"agree": 1, "disagree": 0, "too_close_to_tell": 1}, "on_each_pair's_order": {"agree": 1, "disagree": 0}, "mean_difference": 0.105, "mean_absolute_difference_as_percent_of_the_mean_size": 56.8, "mean_absolute_difference_in_changes_between_members_as_percent_of_their_mean_size": 29.7}, "ωB97M-V against r²SCAN+rVV10": {"on_each_member's_sign": {"agree": 2, "disagree": 0}, "on_each_pair's_order": {"agree": 1, "disagree": 0}, "mean_difference": 0.105, "mean_absolute_difference_as_percent_of_the_mean_size": 56.8, "mean_absolute_difference_in_changes_between_members_as_percent_of_their_mean_size": 13.5}, "CCSD(T) on a cluster against r²SCAN+rVV10": {"on_each_member's_sign": {"agree": 2, "disagree": 0}, "on_each_pair's_order": {"agree": 1, "disagree": 0}, "mean_difference": 0.09, "mean_absolute_difference_as_percent_of_the_mean_size": 48.6, "mean_absolute_difference_in_changes_between_members_as_percent_of_their_mean_size": 5.4}, "RPBE against r²SCAN+rVV10": {"on_each_member's_sign": {"agree": 1, "disagree": 1}, "on_each_pair's_order": {"agree": 0, "disagree": 0, "too_close_to_tell": 1}, "mean_difference": 1.57, "mean_absolute_difference_as_percent_of_the_mean_size": 848.6, "mean_absolute_difference_in_changes_between_members_as_percent_of_their_mean_size": 102.7}}}, {"quantity": "the adsorption energy, in eV", "methods_and_checks": ["Plane-wave PAW DFT on slabs in the DFT code, with no zero-point terms. A learned potential proposed the structures, r²SCAN+rVV10 converged them, and any other method is a single point on those. This sort of step missed our check against measurements. Against 4 measured apparent activation energies, of silanes with silica's OH and of water with Al–CH₃, with zero-point terms added, r²SCAN+rVV10 was off by 0.27 eV on average (31% of their mean size), and too low in 2. On the same structures the error was 0.26 eV (30%) in HSE06-D3(BJ), 0.28 eV (33%) in rev-vdW-DF2, 0.48 eV (56%) in RPBE. Of 5 differences over 0.3 eV between those cases, r²SCAN+rVV10 had the right sign in 3, and was off by 0.45 eV (55%) on average. One reference was measured in supercritical CO₂, and one is our slope through two measured rates. No barrier of a metal precursor, or on a nitride, was checked. As a rough test of energies, one molecule's ligand exchanges in r²SCAN+rVV10 released this share of a whole cycle's measured heat, which includes the film's condensation: 72% for Al₂O₃. RPBE has no dispersion term, so can put a state that dispersion binds, as it does a large adsorbed molecule, far too high. The methods' agreement is therefore also counted without it. A value “on a cluster” is a hybrid's on the slab, corrected to the named method on a cluster that is cut from it, and so isn't independent of that hybrid's."], "members": [{"member": "Cl", "note": "Its own record lists a doubt. Its path starts with one bond already parted, for which no saddle was located.", "r²SCAN+rVV10": -1.31, "CCSD(T) on a cluster": -1.29, "HSE06-D3(BJ)": -1.49, "rev-vdW-DF2": -1.18, "RPBE": -0.08, "ωB97M-V": -1.31}, {"member": "NMe₂", "note": "Its own record lists a doubt.", "r²SCAN+rVV10": -0.66, "CCSD(T) on a cluster": -0.73, "HSE06-D3(BJ)": -0.81, "rev-vdW-DF2": -0.53, "RPBE": 0.57, "ωB97M-V": -0.74}, {"member": "OEt", "r²SCAN+rVV10": -1.01, "CCSD(T) on a cluster": -1.05, "HSE06-D3(BJ)": -1.16, "rev-vdW-DF2": -0.86, "RPBE": 0.44, "ωB97M-V": -1.07}], "agreement": {"margin": 0.03, "all methods but CCSD(T) on a cluster and RPBE": {"on_each_member's_sign": {"agree": 3, "disagree": 0}, "on_each_pair's_order": {"agree": 3, "disagree": 0}}, "all methods": {"on_each_member's_sign": {"agree": 1, "disagree": 2}, "on_each_pair's_order": {"agree": 3, "disagree": 0}}, "HSE06-D3(BJ) against r²SCAN+rVV10": {"on_each_member's_sign": {"agree": 3, "disagree": 0}, "on_each_pair's_order": {"agree": 3, "disagree": 0}, "mean_difference": -0.16, "mean_absolute_difference_as_percent_of_the_mean_size": 16.1, "mean_absolute_difference_in_changes_between_members_as_percent_of_their_mean_size": 4.6}, "rev-vdW-DF2 against r²SCAN+rVV10": {"on_each_member's_sign": {"agree": 3, "disagree": 0}, "on_each_pair's_order": {"agree": 3, "disagree": 0}, "mean_difference": 0.137, "mean_absolute_difference_as_percent_of_the_mean_size": 13.8, "mean_absolute_difference_in_changes_between_members_as_percent_of_their_mean_size": 3.1}, "ωB97M-V against r²SCAN+rVV10": {"on_each_member's_sign": {"agree": 3, "disagree": 0}, "on_each_pair's_order": {"agree": 3, "disagree": 0}, "mean_difference": -0.0467, "mean_absolute_difference_as_percent_of_the_mean_size": 4.7, "mean_absolute_difference_in_changes_between_members_as_percent_of_their_mean_size": 12.3}, "CCSD(T) on a cluster against r²SCAN+rVV10": {"on_each_member's_sign": {"agree": 3, "disagree": 0}, "on_each_pair's_order": {"agree": 3, "disagree": 0}, "mean_difference": -0.03, "mean_absolute_difference_as_percent_of_the_mean_size": 4.4, "mean_absolute_difference_in_changes_between_members_as_percent_of_their_mean_size": 13.8}, "RPBE against r²SCAN+rVV10": {"on_each_member's_sign": {"agree": 1, "disagree": 2}, "on_each_pair's_order": {"agree": 3, "disagree": 0}, "mean_difference": 1.3, "mean_absolute_difference_as_percent_of_the_mean_size": 131.2, "mean_absolute_difference_in_changes_between_members_as_percent_of_their_mean_size": 33.8}}}, {"quantity": "the reaction energy, in eV", "methods_and_checks": ["Plane-wave PAW DFT on slabs in the DFT code, with no zero-point terms. A learned potential proposed the structures, r²SCAN+rVV10 converged them, and any other method is a single point on those. This sort of step missed our check against measurements. Against 4 measured apparent activation energies, of silanes with silica's OH and of water with Al–CH₃, with zero-point terms added, r²SCAN+rVV10 was off by 0.27 eV on average (31% of their mean size), and too low in 2. On the same structures the error was 0.26 eV (30%) in HSE06-D3(BJ), 0.28 eV (33%) in rev-vdW-DF2, 0.48 eV (56%) in RPBE. Of 5 differences over 0.3 eV between those cases, r²SCAN+rVV10 had the right sign in 3, and was off by 0.45 eV (55%) on average. One reference was measured in supercritical CO₂, and one is our slope through two measured rates. No barrier of a metal precursor, or on a nitride, was checked. As a rough test of energies, one molecule's ligand exchanges in r²SCAN+rVV10 released this share of a whole cycle's measured heat, which includes the film's condensation: 72% for Al₂O₃. RPBE has no dispersion term, so can put a state that dispersion binds, as it does a large adsorbed molecule, far too high. The methods' agreement is therefore also counted without it. A value “on a cluster” is a hybrid's on the slab, corrected to the named method on a cluster that is cut from it, and so isn't independent of that hybrid's."], "members": [{"member": "Cl", "note": "Its own record lists a doubt.", "r²SCAN+rVV10": 0.21, "HSE06-D3(BJ)": 0.04, "rev-vdW-DF2": 0.26, "RPBE": 0.75, "ωB97M-V": 0.13}, {"member": "NMe₂", "note": "Its own record lists a doubt.", "r²SCAN+rVV10": -0.57, "HSE06-D3(BJ)": -0.75, "rev-vdW-DF2": -0.48, "RPBE": 0.13, "ωB97M-V": -0.67}, {"member": "OEt", "r²SCAN+rVV10": -0.27, "CCSD(T) on a cluster": -0.37, "HSE06-D3(BJ)": -0.49, "rev-vdW-DF2": -0.19, "RPBE": 0.35, "ωB97M-V": -0.36}], "agreement": {"margin": 0.03, "all methods but RPBE and CCSD(T) on a cluster": {"on_each_member's_sign": {"agree": 3, "disagree": 0}, "on_each_pair's_order": {"agree": 3, "disagree": 0}}, "all methods": {"on_each_member's_sign": {"agree": 1, "disagree": 2}, "on_each_pair's_order": {"agree": 3, "disagree": 0}}, "HSE06-D3(BJ) against r²SCAN+rVV10": {"on_each_member's_sign": {"agree": 3, "disagree": 0}, "on_each_pair's_order": {"agree": 3, "disagree": 0}, "mean_difference": -0.19, "mean_absolute_difference_as_percent_of_the_mean_size": 54.3, "mean_absolute_difference_in_changes_between_members_as_percent_of_their_mean_size": 6.4}, "rev-vdW-DF2 against r²SCAN+rVV10": {"on_each_member's_sign": {"agree": 3, "disagree": 0}, "on_each_pair's_order": {"agree": 3, "disagree": 0}, "mean_difference": 0.0733, "mean_absolute_difference_as_percent_of_the_mean_size": 21.0, "mean_absolute_difference_in_changes_between_members_as_percent_of_their_mean_size": 5.1}, "ωB97M-V against r²SCAN+rVV10": {"on_each_member's_sign": {"agree": 3, "disagree": 0}, "on_each_pair's_order": {"agree": 3, "disagree": 0}, "mean_difference": -0.09, "mean_absolute_difference_as_percent_of_the_mean_size": 25.7, "mean_absolute_difference_in_changes_between_members_as_percent_of_their_mean_size": 2.6}, "RPBE against r²SCAN+rVV10": {"on_each_member's_sign": {"agree": 1, "disagree": 2}, "on_each_pair's_order": {"agree": 3, "disagree": 0}, "mean_difference": 0.62, "mean_absolute_difference_as_percent_of_the_mean_size": 177.1, "mean_absolute_difference_in_changes_between_members_as_percent_of_their_mean_size": 20.5}}}]}